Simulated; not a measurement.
{"formula": "Co3Ru", "space_group": "P6_3/mmc", "property": "electric field gradients and quadrupole couplings", "method": {"name": "r²SCAN", "program": "dft", "known_error": "In our tests on 74 crystals, none a known magnet or with a U, 83 quadrupole couplings lay typically 10% from the measured ones, but small ones can be far off, and in four salts with nearly degenerate d orbitals Fe's Mössbauer splittings were mostly 1.6 to 3 times too large."}, "notes": ["The gradients are for atoms at rest. Vzz is the tensor's principal value of largest size. A coupling is the size of eQVzz/h, for the isotope's tabulated quadrupole moment Q (Stone, IAEA, INDC(NDS)-0833, 2021).", "The gradients are those of the magnetic state, whose order, uneven filling of the orbitals or slight distortion can give a site a gradient or an asymmetry that the structure's symmetry forbids. Where it makes a site's atoms differ, the largest is given. An NQR line leaves out the hyperfine field of that order, which would split it.", "The remaining notes are on the crystal's structure and ground state.", "r²SCAN puts the magnetic metals Cr, Fe and Co too low in energy beside many of their compounds, so one that has been made can seem unstable, most of all where that element is among its competing phases.", "r²SCAN can give a metal moments that are too large, or that the real one lacks, and can choose the wrong order."], "caution": "Some of these results are doubtful; see the notes after them.", "values": {"sites": {"Co": {"Vzz_1e21_V_per_m2": -0.2, "asymmetry": 0.58, "Vzz_axis": "at right angles to c (towards a neighbouring Ru)", "isotope": "59Co", "quadrupole_coupling_size_MHz": 2.01, "highest_NQR_line_MHz": 0.416}, "Ru": {"Vzz_1e21_V_per_m2": -0.87, "asymmetry": 0.0, "isotope": "101Ru", "quadrupole_coupling_size_MHz": 9.68, "highest_NQR_line_MHz": 2.9}}}, "structure": {"cell": {"a": 5.088, "c": 4.15}, "sites": [["Co", "6h", 0.8371, 0.6742, 0.25], ["Ru", "2c", "1/3", "2/3", 0.25]], "relaxed_in": "r²SCAN", "starting_structure": "a calculated one from the Materials Project"}, "ground_state": {"method": "r²SCAN", "program": "dft", "energy_above_hull_meV_per_atom": 173, "magnetic_order": "ferromagnetic"}, "notes_on_the_results": {"notes": ["At Co, a coarser mesh of k-points changes the gradient by 5%.", "By Löwdin's projections, Co's d orbitals hold 7.71 electrons, and dxy + dx²−y² − (dxz + dyz)/2 − dz² is +0.02, with z along the axis of Vzz. These counts move charge from anions to cations, so they compare only between sites with like neighbours, and to about 0.03 electron. A positive imbalance makes Vzz more positive, but uneven p orbitals, which aren't counted, often outweigh it.", "At Ru, a coarser mesh of k-points may change the gradient by up to a quarter, or by 0.04 × 10²¹ V/m² where it is small.", "The remaining notes are on the crystal's structure and ground state.", "Another structure of this formula, one built by analogy with a form of RuIr₃, in space group I4/mmm, lies 34 meV per atom below the crystal.", "The ground state leaves out spin–orbit coupling, which is strong on Ru, and can change or remove the moments, and with them the order and any gap."]}, "run_times": {"this_property": ["r²SCAN single point with electric field gradients, 2 runs (8 atoms, spin-polarised): 37 s (2,535 k-points) and 68 s (5,120 k-points) on 16 vCPUs (AMD EPYC).", "r²SCAN single point (8 atoms, 1,200 k-points, spin-polarised): 83 s on 4 vCPUs (AMD EPYC).", "Together these used 34 vCPU-minutes."]}}